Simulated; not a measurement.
{"formula": "La6As5Se", "space_group": "C2/m", "property": "orbital make-up of the electronic states", "method": {"name": "r²SCAN+rVV10, with Löwdin's projections of the states", "program": "our DFT code", "known_error": "In our tests on 61 crystals, our DFT code and VASP agreed within 0.05 eV on a centre and 1 point on a share nine times in ten, but another choice of orbitals often changes a share by 10 to 60% of itself, and typically moves a centre by 0.1 eV, or by 0.3 for an early metal's d and 0.7 for a metal's p."}, "notes": ["Our DFT code projects the states on free atoms' orbitals, made orthogonal by Löwdin's method, and our own script averages over energy, so counts and shares are approximate.", "A shell's centre is the mean energy of the middle 80% of its filled states, over all its element's atoms, and its marks are the means around their 10% and 90% points. Its count includes its share of the bonds, so a formally empty shell has one too.", "Energies are from the Fermi level, and states are counted down to −12 eV, or −17 for La 5d, As 4s, As 4p and Se 4p. A shell may have gaps between its marks, so its centre is a mean and needn't be a level. Weight in a distant band can pull a mark far out, and the centre too.", "Densities of states are of both spins, and are converged to about 5%, except beside narrow peaks and in dips. Those at the Fermi level are averaged over about 0.1 eV, so beside a steep edge they take in its tail.", "The rest of the states lies in shells that aren't named, such as most elements' outer s, or in no orbital, as between the atoms. Most metals' empty p shells aren't projected on, so their neighbours' counts and shares take in part of that weight.", "The d shell of La is wide enough to take in part of the neighbours' states, so its weight in the filled states and at the Fermi level can be too high.", "The f shell of La is empty in the free atom, so its count is mixed in from other states, and its weight in the filled states and at the Fermi level depends much on the projection.", "These states are calculated without spin–orbit coupling, which would split Se 4p."], "structure": {"cell": {"a": 7.541, "b": 13.068, "c": 7.54, "beta": 109.47}, "sites": [["La", "4i", 0.2466, 0, 0.7529], ["La", "8j", 0.2469, 0.1689, 0.2474], ["As", "2a", 0, 0, 0], ["As", "4g", 0, 0.3345, 0], ["As", "4h", 0, 0.1669, 0.5], ["Se", "2d", 0, 0.5, 0.5]], "relaxed_in": "r²SCAN+rVV10", "starting_structure": "a calculated one from the Alexandria database"}, "values": {"filled_shells": {"La 5d": {"electrons_per_atom": 1.9, "centre_eV": null, "lower_mark_eV": null, "upper_mark_eV": -1.2}, "La 4f": {"electrons_per_atom": 0.2, "centre_eV": -2.0, "lower_mark_eV": -4.9, "upper_mark_eV": -1.0}, "As 4s": {"electrons_per_atom": 1.5, "centre_eV": -10.24, "lower_mark_eV": -10.5, "upper_mark_eV": -9.9}, "As 4p": {"electrons_per_atom": 3.8, "centre_eV": -2.27, "lower_mark_eV": -3.2, "upper_mark_eV": -1.5}, "Se 4p": {"electrons_per_atom": 4.5, "centre_eV": -3.91, "lower_mark_eV": -4.2, "upper_mark_eV": -2.7}}, "states_at_the_fermi_level_per_eV_per_atom": 0.21, "mean_states_per_eV_per_atom_in_ranges_from_the_fermi_level": {"−1.5 to 0 eV": 0.18, "−0.3 to 0 eV": 0.17, "0 to 0.3 eV": 0.26, "0 to 1.5 eV": 0.55}, "shares_at_the_fermi_level_percent": {"La 5d": 76, "As 4p": 11, "La 4f": 9, "Se 4p": 1, "the rest": 3}, "states_at_the_fermi_level_per_eV_per_atom_of_its_element": {"La 5d": 0.32, "La 4f": 0.038, "As 4s": 0.001, "As 4p": 0.054, "Se 4p": 0.031}}, "ground_state": {"method": "r²SCAN+rVV10", "program": "our DFT code", "energy_above_hull_meV_per_atom": 0, "magnetic_order": "none"}, "notes_on_the_results": {"notes": ["Part of La 5d lies far down, among the s bands, which pull its lower mark down to −8.4 eV, and can pull its centre too, which comes out at −2.86 eV, so neither is given as a value.", "Within 1.5 eV of the Fermi level the density of states, per eV and atom and averaged over about 0.1 eV, is highest (1.06) at the upper end of that range. Within 1.5 eV of the Fermi level it is lowest (0.002) at −0.85 eV."]}, "run_times": {"this_property": ["Our DFT code, r²SCAN+rVV10 single point with density of states (12 atoms, 180 k-points, 1,210-point k-mesh for the density of states): 1.7 min on 16 vCPUs (AMD EPYC)."]}}